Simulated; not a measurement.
{"formula": "Ag2WO4", "space_group": "Fd-3m", "property": "the band gap in LAK, TASK, mTASK or HLE17, semilocal stand-ins for a hybrid", "method": {"name": "a meta-GGA made for gaps, starting from the crystal as relaxed in r²SCAN", "program": "VASP 6.6.1", "settings": {"functional": "TASK"}, "run_in": "TASK", "in_general": "Each meta-GGA is self-consistent on the ground state's structure and magnetic order, without spin–orbit coupling. Against measured gaps, our mean signed errors for s–p semiconductors and for insulators over 4.5 eV were: TASK +0.1 and −0.5 eV, mTASK +0.4 and +0.5, LAK −0.2 and −2.4, HLE17 −0.3 and −1.7, and r²SCAN −0.6 and −2.5. All were low for oxides with empty d shells, and TASK averaged −0.7 in oxides and fluorides. VASP gives the levels, and our own scripts find the band edges. Any check in GPAW calls Libxc through a wrapper of our own for LAK and HLE17, and makes some of its PAW files afresh."}, "structure": {"origin_choice": 2, "cell": {"a": 9.345}, "sites": [["Ag", "16c", 0, 0, 0], ["W", "8b", 0.375, 0.375, 0.375], ["O", "32e", 0.2646, 0.2646, 0.2646]], "relaxed_in": "r²SCAN", "starting_structure": "a calculated one from the Open Quantum Materials Database"}, "values": {"band_gap_in_TASK_in_eV": 3.26, "excess_of_the_least_direct_gap_over_the_band_gap_in_TASK_in_eV": 0}, "notes_on_the_results": {"notes": ["Band gap in TASK, by VASP, on the structure that r²SCAN gave: 3.26 eV, direct, at Γ.", "Band gap in r²SCAN itself, by our DFT code in the ground state: 2.11 eV, direct, at Γ."]}, "run_times": {"this_calculation": ["VASP, TASK ground state and band-edge search (14 atoms, 4×4×4 k-mesh): 2.5 min on 16 vCPUs (Intel Xeon)."]}}